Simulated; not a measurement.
{"formula": "Ca2Rh3IrSn4", "space_group": "P-4m2", "property": "orbital make-up of the electronic states", "method": {"name": "r²SCAN, with Löwdin's projections of the states", "program": "our DFT code", "known_error": "In our tests on 61 crystals, our DFT code and VASP agreed within 0.05 eV on a centre and 1 point on a share nine times in ten, but another choice of orbitals often changes a share by 10 to 60% of itself, and typically moves a centre by 0.1 eV, or by 0.3 for an early metal's d and 0.7 for a metal's p."}, "notes": ["Our DFT code projects the states on free atoms' orbitals, made orthogonal by Löwdin's method, and our own script averages over energy, so counts and shares are approximate.", "A shell's centre is the mean energy of the middle 80% of its filled states, over all its element's atoms, and its marks are the means around their 10% and 90% points. Its count includes its share of the bonds, so a formally empty shell has one too.", "Energies are from the Fermi level, and states are counted down to −12 eV, or −17 for Sn 5s and Sn 5p. A shell may have gaps between its marks, so its centre is a mean and needn't be a level. Weight in a distant band can pull a mark far out, and the centre too.", "Densities of states are of both spins, and are converged to about 5%, except beside narrow peaks and in dips. Those at the Fermi level are averaged over about 0.1 eV, so beside a steep edge they take in its tail.", "The rest of the states lies in shells that aren't named, such as most elements' outer s, or in no orbital, as between the atoms. Most metals' empty p shells aren't projected on, so their neighbours' counts and shares take in part of that weight.", "The empty d shell of Ca is projected on for the shares, and not for the counts.", "The d shell of Ca is wide enough to take in part of the neighbours' states, so its weight at the Fermi level can be too high.", "These states are calculated without spin–orbit coupling, which would split Ir 5d and Sn 5p."], "values": {"filled_shells": {"Rh 4d": {"electrons_per_atom": 8.6, "centre_eV": -2.45, "lower_mark_eV": -4.2, "upper_mark_eV": -1.2}, "Ir 5d": {"electrons_per_atom": 8.3, "centre_eV": -2.63, "lower_mark_eV": -4.4, "upper_mark_eV": -1.3}, "Sn 5s": {"electrons_per_atom": 1.4, "centre_eV": -7.98, "lower_mark_eV": -9.7, "upper_mark_eV": -3.3}, "Sn 5p": {"electrons_per_atom": 2.8, "centre_eV": -3.32, "lower_mark_eV": -5.9, "upper_mark_eV": -0.7}}, "states_at_the_fermi_level_per_eV_per_atom": 0.49, "mean_states_per_eV_per_atom_in_ranges_from_the_fermi_level": {"−1.5 to 0 eV": 0.54, "−0.3 to 0 eV": 0.46, "0 to 0.3 eV": 0.51, "0 to 1.5 eV": 0.49}, "shares_at_the_fermi_level_percent": {"Sn 5p": 36, "Rh 4d": 32, "Ca 3d": 14, "Ir 5d": 7, "Sn 5s": 4, "the rest": 8}, "states_at_the_fermi_level_per_eV_per_atom_of_its_element": {"Ca 3d": 0.34, "Rh 4d": 0.52, "Ir 5d": 0.36, "Sn 5s": 0.046, "Sn 5p": 0.43}}, "structure": {"cell": {"a": 4.434, "c": 10.834}, "sites": [["Ca", "2g", 0, 0.5, 0.24], ["Rh", "1a", 0, 0, 0], ["Rh", "2g", 0, 0.5, 0.632], ["Ir", "1b", 0.5, 0.5, 0], ["Sn", "1c", 0.5, 0.5, 0.5], ["Sn", "1d", 0, 0, 0.5], ["Sn", "2g", 0, 0.5, 0.871]], "relaxed_in": "r²SCAN", "starting_structure": "a calculated one from the Alexandria database"}, "ground_state": {"method": "r²SCAN", "program": "our DFT code", "energy_above_hull_meV_per_atom": 21, "magnetic_order": "none"}, "notes_on_the_results": {"notes": ["Within 1.5 eV of the Fermi level the density of states, per eV and atom and averaged over about 0.1 eV, is highest (1.15) at the lower end of that range. Within 1.5 eV of the Fermi level it is lowest (0.40) at the upper end of that range."]}, "run_times": {"this_property": ["Our DFT code, r²SCAN single point with density of states, 2 runs (10 atoms, 256 k-points, 1,350-point k-mesh for the density of states): 21 to 31 s each on 16 vCPUs (AMD EPYC).", "Of these, the runs added for the analysis of the shells (methods run: r²SCAN) used 5.6 vCPU-minutes.", "Of these, the runs added for the analysis of the Fermi level (methods run: r²SCAN) used 8.3 vCPU-minutes.", "A calculation may also rest on runs that weren't added for it."]}}